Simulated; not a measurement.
{"formula": "RbCuHfTe2Se", "space_group": "Cmcm", "property": "electric field gradients and quadrupole couplings", "method": {"name": "r²SCAN+rVV10", "program": "dft", "known_error": "In our tests on 74 crystals, 83 quadrupole couplings of various elements lay typically 10% from the measured ones, and within 25% four times in five, though small ones can be far off."}, "notes": ["The gradients are for atoms at rest. Vzz is the tensor's principal value of largest size. A coupling is the size of eQVzz/h, for the isotope's tabulated quadrupole moment Q (Stone, IAEA, INDC(NDS)-0833, 2021).", "Spin–orbit coupling is left out, which can move the gradients at and beside Hf and Te. In our tests it moved some heavy elements' by next to nothing, and Bi's in Bi₂Se₃ by over half.", "The remaining notes are on the crystal's structure and ground state.", "The ground state's two gaps alone don't show whether spin–orbit coupling has inverted the bands.", "r²SCAN+rVV10 puts Cu's and Ag's filled d levels too high, so such a compound's gap is typically 0.6 to 1.1 eV too narrow, and can close."], "caution": "Some of these results are doubtful; see the notes after them.", "structure": {"cell": {"a": 4.047, "b": 15.787, "c": 10.413}, "sites": [["Rb", "4c", 0, 0.2653, 0.25], ["Cu", "4c", 0, 0.5324, 0.25], ["Hf", "4a", 0, 0, 0], ["Te", "8f", 0, 0.3734, 0.549], ["Se", "4c", 0, 0.9454, 0.25]], "relaxed_in": "r²SCAN+rVV10", "starting_structure": "a calculated one from the Open Quantum Materials Database"}, "values": {"sites": {"Rb": {"Vzz_1e21_V_per_m2": 3.13, "asymmetry": 0.06, "isotope": "87Rb", "quadrupole_coupling_size_MHz": 10.1, "highest_NQR_line_MHz": 5.05}, "Cu": {"Vzz_1e21_V_per_m2": 1.95, "asymmetry": 0.55, "Vzz_axis": "along c", "isotope": "63Cu", "quadrupole_coupling_size_MHz": 10.4, "highest_NQR_line_MHz": 5.44}, "Hf": {"Vzz_1e21_V_per_m2": -7.04, "asymmetry": 0.45, "isotope": "177Hf", "quadrupole_coupling_size_MHz": 574, "highest_NQR_line_MHz": 120}, "Te": {"Vzz_1e21_V_per_m2": -6.39, "asymmetry": 0.91}, "Se": {"Vzz_1e21_V_per_m2": -5.24, "asymmetry": 0.45}}}, "ground_state": {"method": "r²SCAN+rVV10", "program": "dft", "energy_above_hull_meV_per_atom": 8, "magnetic_order": "none"}, "notes_on_the_results": {"notes": ["By Löwdin's projections, Cu's d orbitals hold 9.78 electrons, and dxy + dx²−y² − (dxz + dyz)/2 − dz² is +0.04, with z along the axis of Vzz. These counts move charge from anions to cations, so they compare only between sites with like neighbours, and to about 0.03 electron. A positive imbalance makes Vzz more positive, but uneven p orbitals, which aren't counted, often outweigh it.", "Where the asymmetry is near 1, Vzz's sign and axis say little."]}, "run_times": {"this_property": ["r²SCAN+rVV10 single point with electric field gradients (12 atoms, 120 k-points): 63 s on 4 vCPUs (Intel Xeon).", "r²SCAN+rVV10 single point (12 atoms, 120 k-points): 44 s on 4 vCPUs (Intel Xeon).", "Together these used 7.1 vCPU-minutes."]}}